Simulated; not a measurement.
{"material": "amorphous SiO₂/largely crystalline HfO₂ with an oxide layer of 75% Sc and 25% Ti", "family": "dipole layers between amorphous silica and largely crystalline hafnia", "design": {"dopant": "Ti", "codopant": "Sc", "share": 75}, "added_cations_1e14_per_cm2": {"Sc": 5.44, "Ti": 1.81}, "method": "Learned potentials made this structure. NEP89 quenched the two films, and PET-MAD relaxed them, and then, with every mass set to 25 u, melted the middle of the stack at 5000 K, held it at 3200 K for 4.5 ps, cooled it to 1400 K in 9 ps and then to 100 K, and relaxed it. r²SCAN at 500 eV (PAW, Γ point, dipole correction) then relaxed it for up to 12 steps, towards 0.12 eV/Å. Atoms tagged 0 stayed where the potentials put them, and those tagged 2 moved as one body. The undoped stacks' and crystalline oxides' values were calculated beforehand in the DFT code, with the same PAW files. A threshold shift is the vacuum step of a blank, which is the same stack with a layer of HfO₂, less this stack's.", "check_against_measurements": "This method missed its check: for six elements, differences between mean shifts were 0.32 V off, where 0.25 was allowed and predicting no change gives 0.44. That supports a large change's direction, and not its size. The other quantities are unchecked. Measured with Sc alone, in other stacks: −0.05 V for a whole film of its oxide, with fixed charge taken out (Adachi et al., ECS Transactions 11(4), 157, 2007). Measured with Ti alone, in other stacks: about +0.25 V for 1 nm of its oxide (Maeng et al., Applied Physics Letters 96, 082905, 2010).", "limits": "There is no silicon channel, gate metal or fixed charge, and the layer was put at the interface by hand. The potentials have no explicit long-range electrostatics. PET-MAD's energies favour large dipoles more than r²SCAN's do, so it probably exaggerates differences between layers. The slab's free faces can set its gap. The melt's height is fixed by an assumed volume for each oxide, which the added thickness mostly repeats.", "note": "This is one small glass. Its step scatters from glass to glass by 0.6 to 1.2 V, depending on the layer, so only the mean of many is a prediction. A state's shares are as the DFT code divides it among the atoms, and another division would give other shares.", "zero_of_the_shifts": "The blank only adds HfO₂ to HfO₂, which should shift nothing, yet its vacuum step lies 0.26 ± 0.05 V from that of the stack with no layer, for an unknown cause. So the zero of these shifts is unsure by about that much, and those from the blank were mostly more negative than the measured ones. This layer's mean shift is negative from the blank and positive from the stack with no layer, so the calculation doesn't show which way it moves a threshold.", "threshold_shift_of_all_cells_V": {"mean": -0.134, "standard_error": 0.06, "cells": 128, "mean_from_the_stack_with_no_layer": 0.131}, "r2SCAN": {"vacuum_step_hafnia_less_silica_eV": -0.442, "slab_gap_eV": 3.31, "highest_filled_state_shares": {"Si": 0.0, "O": 0.95, "Hf": 0.04, "Sc": 0.0, "Ti": 0.0}, "lowest_empty_state_shares": {"Si": 0.01, "O": 0.23, "Hf": 0.01, "Sc": 0.04, "Ti": 0.7}, "threshold_shift_V": -0.931, "largest_force_left_eV_per_angstrom": 1.704, "dopants": {"Sc": {"effective_coordination_number": 4.8, "oxygen_bond_angstrom": 2.075, "share_of_its_oxygens_on_Si": 0.26, "share_of_its_oxygens_on_Hf": 0.7}, "Ti": {"effective_coordination_number": 3.81, "oxygen_bond_angstrom": 1.837, "share_of_its_oxygens_on_Si": 0.38, "share_of_its_oxygens_on_Hf": 0.5}}, "Si_O_Si_bridges": 42, "oxygens_on_one_Si": 12, "O_O_bonds": 0}, "structure_from_the_learned_potentials": {"cell_angstrom": [10.5, 10.5, 29.0], "elements": "Si Si Si O Si O Si O O O O Si Si Si Si O O Si O Si Si O O Si O Si O O Si O O Si O Si O Si Si O Si Si Si O O O O O O O O Si O O O O Si O O O O O O O O O O O O O O O O O O Hf Hf O O O O O O O O O Hf O O O O O O O O Hf O O O Hf O Hf O O Hf O Hf Hf Hf O O O Hf O O Hf Hf O O Hf O O Hf Hf O O O Hf Hf O O Hf Hf O Hf O O O O Hf Hf O O Hf O O Sc O Sc O Sc O O O O O O O O O Sc Sc Ti Ti O Sc O", "tags": "101111000111011101011101101001101000010001110000010101001001000001010111211112112111222122212111221211221122222222112222112121111211212112121221111111111111111111111", "positions_angstrom": [[3.06, 6.67, 11.646], [4.583, 10.281, 6.349], [5.695, 7.756, 11.279], [0.394, 0.938, 11.833], [9.85, 10.48, 11.094], [8.318, 3.952, 10.297], [7.96, 3.932, 8.735], [3.571, 0.845, 5.591], [2.392, 4.998, 7.853], [2.416, 5.458, 12.535], [5.935, 6.991, 9.879], [7.529, 10.183, 16.282], [2.43, 1.911, 6.108], [4.195, 0.098, 11.362], [4.77, 2.832, 10.764], [3.209, 0.544, 10.124], [4.439, 0.126, 7.952], [2.684, 3.815, 12.721], [9.932, 1.533, 7.608], [8.358, 6.777, 12.182], [7.411, 3.926, 11.631], [4.592, 6.896, 12.105], [4.771, 2.489, 9.13], [2.45, 9.097, 13.377], [5.846, 3.972, 11.141], [3.667, 1.329, 8.754], [3.073, 6.416, 10.045], [2.744, 3.464, 5.68], [8.448, 7.494, 6.906], [0.957, 9.659, 13.754], [3.312, 10.354, 12.735], [3.612, 7.319, 6.636], [2.231, 7.961, 12.217], [7.721, 10.218, 6.168], [0.664, 5.128, 5.987], [2.115, 6.365, 8.685], [6.062, 6.389, 8.375], [7.878, 5.247, 12.47], [2.249, 4.91, 6.228], [8.604, 1.15, 8.461], [9.87, 1.815, 6.004], [3.293, 3.324, 11.281], [10.38, 9.099, 10.34], [9.018, 6.9, 10.717], [9.361, 3.34, 5.666], [0.924, 1.578, 5.539], [7.606, 2.42, 8.276], [9.434, 7.773, 8.184], [8.337, 8.736, 5.866], [10.011, 7.653, 9.675], [4.711, 6.505, 7.514], [3.589, 3.333, 13.922], [7.852, 10.403, 7.78], [7.612, 2.592, 12.461], [9.651, 4.77, 6.41], [9.295, 4.494, 7.982], [0.711, 6.592, 9.445], [6.132, 10.405, 5.822], [3.072, 6.178, 5.58], [9.496, 7.092, 13.362], [4.128, 8.732, 6.05], [7.008, 7.414, 7.6], [8.808, 6.131, 6.076], [6.715, 4.896, 8.364], [2.352, 7.602, 7.646], [8.794, 10.048, 12.302], [8.712, 0.802, 5.424], [5.097, 9.267, 11.085], [2.51, 1.845, 7.735], [8.982, 0.807, 9.979], [7.047, 7.743, 12.185], [1.114, 3.485, 13.149], [8.69, 1.646, 23.502], [3.256, 6.859, 19.371], [8.844, 10.378, 19.405], [1.959, 3.381, 17.375], [8.039, 9.486, 17.64], [8.659, 3.397, 21.548], [1.916, 5.142, 19.256], [6.868, 3.668, 18.627], [1.005, 8.632, 23.576], [5.112, 10.365, 18.297], [6.108, 9.349, 16.166], [10.118, 6.727, 17.971], [4.814, 5.135, 22.032], [8.693, 8.639, 23.512], [8.657, 10.386, 21.556], [2.158, 8.634, 19.534], [5.934, 3.388, 21.736], [3.444, 1.639, 23.514], [8.662, 6.897, 21.546], [4.502, 5.202, 19.81], [0.689, 6.891, 21.747], [3.097, 3.459, 19.352], [4.494, 3.497, 17.876], [9.383, 5.088, 19.936], [3.445, 8.63, 23.502], [7.403, 6.888, 23.128], [2.192, 1.553, 19.152], [10.07, 5.143, 22.033], [7.048, 4.368, 16.125], [4.596, 1.593, 16.274], [7.398, 3.392, 23.128], [3.41, 6.868, 21.554], [8.734, 6.966, 19.422], [3.367, 10.316, 19.38], [10.07, 8.638, 22.045], [3.404, 10.392, 21.557], [3.405, 3.379, 21.548], [3.443, 5.126, 23.508], [10.07, 1.64, 22.04], [1.003, 1.641, 23.57], [1.0, 5.14, 23.566], [7.401, 10.39, 23.136], [6.105, 8.546, 18.383], [2.117, 6.955, 17.534], [0.682, 3.39, 21.75], [2.154, 10.386, 23.146], [6.254, 8.636, 23.56], [0.683, 10.388, 21.762], [8.63, 3.197, 19.479], [5.834, 5.142, 17.559], [6.249, 5.139, 23.558], [9.936, 4.65, 15.518], [8.69, 5.147, 23.499], [0.824, 5.193, 17.352], [5.762, 1.838, 18.153], [4.439, 5.205, 16.008], [9.66, 3.413, 17.731], [2.153, 6.882, 23.139], [8.597, 3.224, 16.049], [4.605, 1.778, 19.871], [4.813, 1.64, 22.038], [9.988, 8.628, 19.804], [6.251, 1.645, 23.561], [9.847, 1.628, 19.988], [7.445, 1.327, 19.221], [4.821, 8.634, 22.036], [7.802, 0.893, 13.413], [5.929, 10.389, 21.752], [4.648, 8.498, 19.907], [2.154, 3.386, 23.137], [5.935, 6.884, 21.737], [4.652, 7.108, 17.723], [4.66, 10.44, 15.219], [9.254, 1.958, 14.478], [3.383, 6.86, 15.992], [1.79, 5.592, 15.463], [3.518, 3.31, 15.938], [6.03, 0.361, 13.928], [1.517, 1.483, 15.572], [10.41, 0.112, 17.879], [5.137, 1.417, 11.513], [7.415, 1.318, 16.462], [0.071, 8.212, 15.804], [7.123, 6.624, 18.23], [7.441, 8.682, 19.838], [8.482, 9.876, 14.969], [0.464, 5.311, 14.067], [0.777, 8.589, 18.015], [1.369, 1.145, 17.404], [9.905, 8.74, 14.378], [2.422, 10.136, 17.466], [0.624, 1.551, 13.763], [3.316, 8.628, 14.681]]}, "structure_after_r2SCAN": {"cell_angstrom": [10.5, 10.5, 29.0], "elements": "Si Si Si O Si O Si O O O O Si Si Si Si O O Si O Si Si O O Si O Si O O Si O O Si O Si O Si Si O Si Si Si O O O O O O O O Si O O O O Si O O O O O O O O O O O O O O O O O O Hf Hf O O O O O O O O O Hf O O O O O O O O Hf O O O Hf O Hf O O Hf O Hf Hf Hf O O O Hf O O Hf Hf O O Hf O O Hf Hf O O O Hf Hf O O Hf Hf O Hf O O O O Hf Hf O O Hf O O Sc O Sc O Sc O O O O O O O O O Sc Sc Ti Ti O Sc O", "tags": "101111000111011101011101101001101000010001110000010101001001000001010111211112112111222122212111221211221122222222112222112121111211212112121221111111111111111111111", "positions_angstrom": [[3.085, 6.627, 11.58], [4.583, 10.281, 6.349], [5.694, 7.828, 11.215], [0.572, 0.91, 11.656], [9.967, 10.47, 10.999], [8.268, 3.918, 10.303], [7.96, 3.932, 8.735], [3.571, 0.845, 5.591], [2.392, 4.998, 7.853], [2.568, 5.413, 12.539], [5.933, 6.971, 9.872], [7.38, 9.76, 15.901], [2.43, 1.911, 6.108], [4.212, 0.103, 11.328], [4.676, 2.881, 10.735], [3.195, 0.528, 10.106], [4.439, 0.126, 7.952], [2.347, 3.756, 12.424], [9.932, 1.533, 7.608], [8.283, 6.753, 12.056], [7.335, 3.886, 11.624], [4.57, 7.039, 12.074], [4.771, 2.489, 9.13], [2.379, 8.945, 13.199], [5.765, 3.991, 11.163], [3.667, 1.329, 8.754], [3.12, 6.347, 9.993], [2.744, 3.464, 5.68], [8.448, 7.494, 6.906], [0.94, 9.602, 13.547], [3.38, 10.166, 12.691], [3.612, 7.319, 6.636], [2.115, 7.876, 11.996], [7.721, 10.218, 6.168], [0.664, 5.128, 5.987], [2.115, 6.365, 8.685], [6.062, 6.389, 8.375], [7.797, 5.245, 12.408], [2.249, 4.91, 6.228], [8.604, 1.15, 8.461], [9.87, 1.815, 6.004], [3.158, 3.404, 11.041], [10.451, 9.074, 10.263], [8.951, 6.879, 10.601], [9.361, 3.34, 5.666], [0.924, 1.578, 5.539], [7.606, 2.42, 8.276], [9.434, 7.773, 8.184], [8.337, 8.736, 5.866], [10.025, 7.632, 9.652], [4.711, 6.505, 7.514], [2.83, 2.689, 13.588], [7.852, 10.403, 7.78], [7.543, 2.537, 12.432], [9.651, 4.77, 6.41], [9.295, 4.494, 7.982], [0.72, 6.563, 9.458], [6.132, 10.405, 5.822], [3.072, 6.178, 5.58], [9.482, 7.016, 13.163], [4.128, 8.732, 6.05], [7.008, 7.414, 7.6], [8.808, 6.131, 6.076], [6.715, 4.896, 8.364], [2.352, 7.602, 7.646], [8.934, 10.026, 12.195], [8.712, 0.802, 5.424], [5.165, 9.342, 10.907], [2.51, 1.845, 7.735], [9.023, 0.805, 9.958], [7.042, 7.797, 12.12], [0.7, 3.654, 12.646], [8.597, 1.19, 23.082], [3.165, 6.415, 18.975], [8.703, 9.924, 19.015], [1.927, 3.034, 17.15], [7.876, 9.085, 17.264], [8.566, 2.94, 21.128], [1.816, 4.75, 18.988], [7.025, 3.151, 17.726], [0.912, 8.176, 23.156], [4.996, 9.901, 17.828], [6.023, 8.867, 15.71], [9.986, 6.367, 17.573], [4.721, 4.678, 21.612], [8.6, 8.182, 23.092], [8.564, 9.929, 21.136], [2.078, 8.199, 19.174], [5.841, 2.931, 21.316], [3.351, 1.182, 23.094], [8.569, 6.44, 21.127], [4.404, 4.734, 19.431], [0.596, 6.434, 21.327], [3.051, 3.081, 18.972], [4.486, 3.085, 17.47], [9.274, 4.638, 19.488], [3.352, 8.173, 23.082], [7.31, 6.431, 22.708], [2.084, 1.135, 18.844], [9.977, 4.686, 21.614], [6.898, 4.152, 15.497], [4.464, 1.157, 15.861], [7.305, 2.935, 22.708], [3.317, 6.411, 21.134], [8.594, 6.523, 19.006], [3.273, 9.878, 18.971], [9.977, 8.181, 21.625], [3.311, 9.935, 21.138], [3.312, 2.922, 21.128], [3.35, 4.669, 23.088], [9.977, 1.183, 21.62], [0.91, 1.184, 23.151], [0.907, 4.684, 23.146], [7.308, 9.933, 22.716], [5.982, 8.062, 17.943], [2.002, 6.528, 17.215], [0.589, 2.933, 21.33], [2.061, 9.929, 22.726], [6.161, 8.179, 23.14], [0.59, 9.931, 21.342], [8.572, 2.726, 19.056], [5.722, 4.718, 16.904], [6.156, 4.682, 23.138], [9.654, 4.42, 15.325], [8.597, 4.69, 23.079], [0.674, 4.759, 17.097], [5.65, 1.374, 17.707], [4.196, 4.719, 15.503], [9.726, 2.947, 17.383], [2.06, 6.425, 22.719], [8.408, 2.974, 15.807], [4.524, 1.327, 19.434], [4.72, 1.183, 21.618], [9.862, 8.196, 19.412], [6.158, 1.188, 23.141], [9.746, 1.176, 19.566], [7.32, 0.925, 18.843], [4.728, 8.177, 21.616], [7.788, 0.761, 13.275], [5.836, 9.932, 21.332], [4.565, 8.048, 19.472], [2.061, 2.929, 22.717], [5.842, 6.428, 21.318], [4.547, 6.625, 17.251], [4.613, 10.026, 14.784], [9.275, 1.765, 14.325], [3.18, 6.406, 15.604], [1.532, 5.197, 15.204], [3.267, 2.776, 15.606], [6.035, 0.018, 13.561], [1.444, 1.296, 15.386], [10.244, -0.331, 17.52], [5.006, 1.5, 11.555], [7.23, 0.897, 16.01], [0.127, 7.998, 15.504], [7.002, 6.15, 17.79], [7.31, 8.206, 19.417], [8.426, 9.587, 14.665], [0.101, 5.22, 13.894], [0.68, 8.176, 17.676], [1.193, 0.774, 17.181], [9.936, 8.634, 14.128], [2.243, 9.768, 17.135], [0.709, 1.619, 13.571], [3.19, 8.316, 14.456]]}, "run_times": ["melt and quench of 2 cells with the learned potential PET-MAD, 64 runs (165 atoms): 2,443 to 5,454 s each on 4 vCPUs (AMD EPYC, Intel Xeon).", "r²SCAN relaxation, 128 runs (165 atoms): 82 to 1,142 s each on 16 vCPUs (AMD EPYC, Intel Xeon).", "HSE06 single point, 4 runs (165 atoms): 401 to 666 s each on 16 vCPUs (AMD EPYC)."]}